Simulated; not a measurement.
{"formula": "La3Cu3Bi4", "space_group": "I-43d", "property": "self-trapping of a carrier as a small polaron", "of": {"carrier": "electron"}, "method": {"name": "r²SCAN+rVV10 supercell at one k-point, searched from several distortions in PBEsol, with the carrier's self-interaction avoided by taking its energy from an orbital of the distorted, neutral cell and its forces from a run with a twentieth of it", "program": "VASP 6.6.1, with our DFT code for the permittivities", "known_error": "In 34 cases in oxides and halides, of which only three were free holes, it agreed with measurement on whether a carrier traps itself."}, "notes": ["The values leave out spin–orbit coupling.", "The remaining notes are on the crystal's structure and ground state.", "The ground state's band edges weren't searched for again with spin–orbit coupling, so its gap with that may be too wide. The ground state's two gaps alone don't show whether spin–orbit coupling has inverted the bands.", "With spin–orbit coupling a gap in r²SCAN+rVV10 is usually too narrow, unless the bands are inverted, so it needn't be nearer the real one than the gap without."], "caution": "The crystal's structure or ground state is in some doubt; see the notes after the results.", "structure": {"cell": {"a": 10.024}, "sites": [["La", "12a", 0.375, 0, 0.25], ["Cu", "12b", 0.875, 0, 0.25], ["Bi", "16c", 0.0805, 0.0805, 0.0805]], "relaxed_in": "r²SCAN+rVV10", "starting_structure": "a calculated one from the Materials Project"}, "values": {"trapping_energy_eV": 0.0}, "ground_state": {"method": "r²SCAN+rVV10", "program": "our DFT code", "energy_above_hull_meV_per_atom": 8, "magnetic_order": "none"}, "notes_on_the_results": {"notes": ["The supercell has 60 atoms, and its images lie 10.0 Å apart. In that cell, at one mean-value k-point, away from Γ, VASP relaxed two starting distortions with PBEsol, in which none bound the electron, and then the likeliest of them with r²SCAN+rVV10. In r²SCAN+rVV10, at that k-point, the undistorted cell's lowest empty orbital is 51% on La, 25% on Cu and 25% on Bi, counting only what lies within spheres about the atoms, which would miss much of it if it is s-like.", "No self-trapped electron was found. From the likeliest starting structure it spread too far to count as localised in both functionals, even when the forces that it exerts on the atoms were artificially increased. So the trapping energy is given as 0. A large polaron, wider than the cell, isn't ruled out.", "A starting distortion around a single atom was calculated for La and Cu, and for no other element. Much of the conduction-band bottom lies on La, whose 4f levels r²SCAN+rVV10 puts too low, so the result is less certain than usual.", "The remaining notes are on the crystal's structure and ground state.", "In r²SCAN+rVV10, a gap as narrow as this crystal's is often half the real one, or less."]}, "run_times": {"this_property": ["Our DFT code, r²SCAN single point, 2 runs (20 atoms): 20 s (3×3×3 k-mesh) and 39 s (5×5×5 k-mesh) on 4 vCPUs (AMD EPYC).", "Our DFT code, r²SCAN single point with band energies (20 atoms, 4×4×4 k-mesh, bands at 20 k-points): 22 s on 16 vCPUs (AMD EPYC).", "Our DFT code, r²SCAN single point with band energies (20 atoms, 4×4×4 k-mesh, bands at 9 k-points): 52 s on 4 vCPUs (AMD EPYC).", "Our DFT code, r²SCAN DFPT permittivity and Born charges with their ground state (20 atoms, 3×3×3 k-mesh): 76 s on one H100 GPU.", "Our DFT code, r²SCAN DFPT Γ-point phonons with their ground state (20 atoms, 3×3×3 k-mesh): 2.3 min on one H100 GPU."]}}